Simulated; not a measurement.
{"layers_of": "MeCp", "formula": "C6H7", "series": "Only the coverage changes.", "abbreviations": {"MeCp": "methylcyclopentadienyl, C6H7"}, "face": "Ru(0001)", "about": "Part of a network of reactions for the thermal atomic layer deposition of Ru on itself. The slab was cut from the crystal at rev-vdW-DF2's lattice (a = 2.711, c = 4.276 Å), and is 6.4 Å thick, with its lowest 50% of atoms held. In rev-vdW-DF2's tests of this slab with Cl, CO and an adatom, a finer k-mesh than the energies' moved an energy of adsorption by up to 0.01 eV (0.5%), a wider cell (where the site was the same) by 0.01 eV (0.6%), and more held layers by 0.07 eV (3.3%), where the percentages are of those energies' mean size.", "method": "Plane-wave PAW DFT in our DFT code. rev-vdW-DF2 made the structures and vibrations, from starts that learned potentials proposed, and r²SCAN+rVV10, optB88-vdW and RPBE are single points on those structures. optB88-vdW is close kin to rev-vdW-DF2, so their agreement shows little. RPBE has no dispersion, so it binds large fragments too weakly, to the slab and to each other. A star marks what is adsorbed. Energies are electronic, with no zero-point energy unless they say so. PET-MAD ran with D3 dispersion. The slab is Ru100, with its lowest 50 atoms held, in a cell of 1.59 nm² by 25 Å, with a dipole correction. Its k-mesh is 2×2 shifted for structures and 3×3 shifted for energies, which are extrapolated from a Gaussian smearing of 0.2 eV. Each energy had a search for lower electronic states. rev-vdW-DF2's also tested for a magnet, and the other methods have spin only where it found one. Each layer is the lowest that was found with every copy whole and touching the slab, and with no atom of the slab over about 1.8 Å from its site. It has to repeat with the cell, so an order that doesn't fit is missed. Copies may not come within bonding distance, of about 1.25 single bonds, except by metal, Si or B atoms, or as bare P. Nothing here tests a layer against breaking up, or against a compound of the film. The cell holds only a few copies, and some counts can't pack evenly in it. So where the binding jumps, and by how much, depends on the cell as well as on the ligand. ", "known_errors": ["Against 9 binding energies of H, O and small molecules on Ru, Rh and Ir, derived from measurements, the mean absolute error was 0.33 eV (29% of the mean size) in rev-vdW-DF2, 0.49 (43%) in r²SCAN+rVV10, 0.33 (29%) in optB88-vdW and 0.29 (25%) in RPBE. In rev-vdW-DF2, all of them were too strong. RPBE's error is mostly that of NH₃ and two alkanes, which it binds too weakly or not at all. In rev-vdW-DF2, 7 differences between them of over 0.2 eV (0.61 on average) were 25% off, and 100% had the right sign. So rev-vdW-DF2 missed our pass mark (0.2 eV and 25%, with differences under 50% off and 85% right in sign). Trends between faces are barely tested. No measured case had a halogen, a precursor or a large ligand, or was on Mo or a compound.", "Against the 7 densest layers seen in vacuum on Ru and Rh, the mean absolute error was 0.10 of a layer (17% of the mean size) in rev-vdW-DF2, 0.14 (23%) in r²SCAN+rVV10, 0.10 (17%) in optB88-vdW and 0.08 (14%) in RPBE. Ours end where one more molecule binds by under 30 kT, partly at assumed temperatures, and Cl's and Br's were 56% and 31% too dense in rev-vdW-DF2, though slow sticking may limit the measured ones. Against 2 measured falls of binding with coverage on Ru, the mean absolute error was 0.18 eV (41% of the mean size) in rev-vdW-DF2, 0.15 (34%) in r²SCAN+rVV10, 0.18 (40%) in optB88-vdW and 0.07 (16%) in RPBE. So rev-vdW-DF2 met our pass mark (20% in the layers, and 0.2 eV and 50% in the falls). No measured case was of a large ligand, or on Mo or a compound.", "For 42 random fragments and faces, a search twice as long from another seed differed by 0.010 eV a copy on average over 216 counts (4% of their mean change with coverage), and 0.24 at worst, where no atom of the slab had moved by over 0.8 Å. Where one had, it was 0.037 eV a copy on average over 69 counts (11% of their mean change with coverage), and 0.23 at worst.", "In 54 random cases with no spin in the narrower cells, VASP's r²SCAN+rVV10 gave the changes in a copy's mean energy with coverage within 0.011 eV of this program's on average (2.4% of their mean size), and 0.05 eV at worst."], "search": "At each count the learned potential PET-MAD began 80 to 96 relaxations, of ordered and random arrangements and of changes to the lowest. Another learned potential also ranked the lowest, with short anneals. DFT relaxed up to 5 of each count, and a lower one may exist.", "reaction": "6 CH4(g) → (MeCp)* + 8.5 H2(g)", "how_to_read": "A further copy's energy is the mean for those added since the row before. Structures have z from the clean slab's highest atom, and leave out H. Distances between copies leave out H.", "clean_face_in_rev-vdW-DF2": {"sides_Å": [[13.55, 0.0], [-6.78, 11.74]], "repeats_of_its_smallest_cell": 25, "work_function_eV": 5.29, "highest_atoms_Å": "Ru 0.00 1.57 -2.07; Ru -1.36 3.91 -2.07; Ru -2.71 6.26 -2.07; Ru -4.07 8.61 -2.07; Ru -5.42 10.96 -2.07; Ru 2.71 1.57 -2.07; Ru 1.35 3.91 -2.07; Ru 0.00 6.26 -2.07; Ru -1.36 8.61 -2.07; Ru -2.71 10.96 -2.07; Ru 5.42 1.57 -2.07; Ru 4.06 3.91 -2.07; Ru 2.71 6.26 -2.07; Ru 1.35 8.61 -2.07; Ru 0.00 10.96 -2.07; Ru 8.13 1.57 -2.07; Ru 6.78 3.91 -2.07; Ru 5.42 6.26 -2.07; Ru 4.06 8.61 -2.07; Ru 2.71 10.96 -2.07; Ru 10.84 1.57 -2.07; Ru 9.49 3.91 -2.07; Ru 8.13 6.26 -2.07; Ru 6.77 8.61 -2.07; Ru 5.42 10.96 -2.07; Ru 1.35 0.78 0.00; Ru 0.00 3.13 0.00; Ru -1.36 5.48 0.00; Ru -2.71 7.83 0.00; Ru -4.07 10.17 0.00; Ru 4.06 0.78 0.00; Ru 2.71 3.13 0.00; Ru 1.35 5.48 0.00; Ru 0.00 7.83 0.00; Ru -1.36 10.17 0.00; Ru 6.78 0.78 0.00; Ru 5.42 3.13 0.00; Ru 4.06 5.48 0.00; Ru 2.71 7.83 0.00; Ru 1.35 10.17 0.00; Ru 9.49 0.78 0.00; Ru 8.13 3.13 0.00; Ru 6.78 5.48 0.00; Ru 5.42 7.83 0.00; Ru 4.06 10.17 0.00; Ru 12.20 0.78 0.00; Ru 10.84 3.13 0.00; Ru 9.49 5.48 0.00; Ru 8.13 7.83 0.00; Ru 6.78 10.17 0.00"}, "layers": [{"copies": 1, "per_nm²": 0.6, "each_further_copy_eV": {"rev-vdW-DF2": 3.97, "r²SCAN+rVV10": 4.51, "optB88-vdW": 4.1, "RPBE": 6.33, "range": "2.36 eV, 50% of their mean size (0.54 eV without RPBE)", "signs": "agree"}, "in_rev-vdW-DF2": {"copies_by_their_bonds": {"C to 1 Ru (×5)": 1}, "bonds_to_the_slab_Å": {"C–Ru": "2.15 to 2.44"}, "mean_bader_charge_e": -0.32, "work_function_eV": 4.66, "largest_move_of_a_slab_atom_Å": 0.06, "structure_Å": "C -0.95 7.29 2.95; C 0.16 7.92 2.14; C 1.51 7.35 2.12; C 2.49 8.41 2.18; C 1.75 9.69 2.18; C 0.35 9.38 2.12"}}, {"copies": 2, "per_nm²": 1.3, "each_further_copy_eV": {"rev-vdW-DF2": 4.11, "r²SCAN+rVV10": 4.65, "optB88-vdW": 4.21, "RPBE": 6.52, "range": "2.41 eV, 49% of their mean size (0.54 eV without RPBE)", "signs": "agree"}, "mean_of_all_copies_eV": {"rev-vdW-DF2": 4.04, "r²SCAN+rVV10": 4.58, "optB88-vdW": 4.15, "RPBE": 6.43}, "in_rev-vdW-DF2": {"copies_by_their_bonds": {"C to 1 Ru (×5)": 2}, "bonds_to_the_slab_Å": {"C–Ru": "2.15 to 2.46"}, "to_the_nearest_other_copy_Å": "3.54", "mean_bader_charge_e": -0.38, "work_function_eV": 4.18, "largest_move_of_a_slab_atom_Å": 0.11, "structure_Å": "C 3.87 3.96 3.03; C 2.58 3.90 2.26; C 1.68 5.08 2.17; C 0.33 4.59 2.08; C 0.33 3.14 2.11; C 1.75 2.73 2.19; C 8.49 4.68 2.95; C 8.91 3.43 2.23; C 8.14 2.22 2.20; C 9.06 1.06 2.15; C 10.40 1.60 2.09; C 10.34 3.06 2.13"}}, {"copies": 3, "per_nm²": 1.9, "each_further_copy_eV": {"rev-vdW-DF2": 4.29, "r²SCAN+rVV10": 4.85, "optB88-vdW": 4.38, "RPBE": 6.8, "range": "2.51 eV, 49% of their mean size (0.56 eV without RPBE)", "signs": "agree"}, "mean_of_all_copies_eV": {"rev-vdW-DF2": 4.12, "r²SCAN+rVV10": 4.67, "optB88-vdW": 4.23, "RPBE": 6.55}, "in_rev-vdW-DF2": {"copies_by_their_bonds": {"C to 1 Ru (×5)": 2, "C to 1 Ru (×4); C to 2 Ru": 1}, "bonds_to_the_slab_Å": {"C–Ru": "2.15 to 2.53"}, "to_the_nearest_other_copy_Å": "3.44 to 3.57", "mean_bader_charge_e": -0.44, "work_function_eV": 3.84, "largest_move_of_a_slab_atom_Å": 0.12, "structure_Å": "C 3.88 3.96 3.04; C 2.59 3.87 2.25; C 1.68 5.04 2.15; C 0.33 4.52 2.07; C 0.36 3.07 2.12; C 1.78 2.69 2.19; C 8.47 4.71 2.97; C 8.91 3.47 2.23; C 8.15 2.25 2.20; C 9.08 1.10 2.14; C 10.42 1.65 2.07; C 10.34 3.11 2.13; C -1.72 11.26 2.98; C -1.56 10.01 2.16; C -0.29 9.30 2.08; C -0.50 7.86 2.14; C -1.97 7.66 2.19; C -2.59 8.96 2.16"}}, {"copies": 4, "per_nm²": 2.5, "each_further_copy_eV": {"rev-vdW-DF2": 4.47, "r²SCAN+rVV10": 5.05, "optB88-vdW": 4.52, "RPBE": 7.08, "range": "2.61 eV, 49% of their mean size (0.58 eV without RPBE)", "signs": "agree"}, "mean_of_all_copies_eV": {"rev-vdW-DF2": 4.21, "r²SCAN+rVV10": 4.76, "optB88-vdW": 4.3, "RPBE": 6.68}, "in_rev-vdW-DF2": {"copies_by_their_bonds": {"C to 1 Ru (×5)": 3, "C to 1 Ru (×4); C to 2 Ru": 1}, "bonds_to_the_slab_Å": {"C–Ru": "2.14 to 2.52"}, "to_the_nearest_other_copy_Å": "3.48 to 3.49", "mean_bader_charge_e": -0.48, "work_function_eV": 3.59, "largest_move_of_a_slab_atom_Å": 0.13, "structure_Å": "C 5.11 4.07 2.84; C 3.85 4.57 2.20; C 3.44 5.94 2.20; C 1.96 5.98 2.16; C 1.49 4.62 2.14; C 2.66 3.71 2.12; C 11.00 6.08 3.03; C 10.27 5.01 2.26; C 8.84 4.89 2.21; C 8.46 3.47 2.11; C 9.71 2.72 2.07; C 10.83 3.64 2.16; C 2.24 10.24 3.08; C 1.08 10.56 2.17; C 0.49 11.93 2.19; C -0.95 11.81 2.17; C -1.31 10.39 2.13; C -0.06 9.65 2.06; C -5.49 9.37 3.03; C -6.08 10.50 2.23; C -7.50 10.75 2.17; C -7.76 12.20 2.11; C -6.44 12.84 2.10; C -5.41 11.82 2.16"}}, {"copies": 5, "per_nm²": 3.1, "each_further_copy_eV": {"rev-vdW-DF2": 6.8, "r²SCAN+rVV10": 7.44, "optB88-vdW": 6.78, "RPBE": 9.4, "range": "2.62 eV, 34% of their mean size (0.66 eV without RPBE)", "signs": "agree"}, "mean_of_all_copies_eV": {"rev-vdW-DF2": 4.73, "r²SCAN+rVV10": 5.3, "optB88-vdW": 4.8, "RPBE": 7.23}, "in_rev-vdW-DF2": {"copies_by_their_bonds": {"C to 1 Ru (×5)": 3, "C to 1 Ru (×4); C to 2 Ru": 1, "C to 1 Ru": 1}, "bonds_to_the_slab_Å": {"C–Ru": "2.13 to 2.54"}, "to_the_nearest_other_copy_Å": "3.14 to 3.33", "mean_bader_charge_e": -0.44, "work_function_eV": 3.7, "largest_move_of_a_slab_atom_Å": 0.13, "structure_Å": "C -5.11 6.58 3.06; C -3.87 6.40 2.24; C -3.08 5.21 2.21; C -1.65 5.57 2.10; C -1.61 7.01 1.99; C -2.95 7.53 2.08; C 5.69 2.19 3.00; C 6.96 1.84 2.27; C 7.56 0.54 2.23; C 9.02 0.68 2.13; C 9.29 2.09 2.04; C 8.04 2.83 2.13; C -4.94 10.16 4.50; C -3.63 10.19 3.79; C -3.35 10.66 2.49; C -1.93 10.50 2.23; C -1.37 9.92 3.41; C -2.39 9.74 4.34; C 4.71 6.03 2.98; C 4.35 7.31 2.28; C 2.94 7.72 2.16; C 2.92 9.16 2.05; C 4.28 9.67 2.11; C 5.16 8.49 2.24; C 1.42 3.79 3.02; C 0.70 2.71 2.24; C -0.72 2.52 2.17; C -1.03 1.08 2.09; C 0.26 0.39 2.08; C 1.32 1.37 2.17"}}, {"copies": 7, "per_nm²": 4.4, "each_further_copy_eV": {"rev-vdW-DF2": 7.28, "r²SCAN+rVV10": 7.9, "optB88-vdW": 7.29, "RPBE": 9.95, "range": "2.67 eV, 33% of their mean size (0.62 eV without RPBE)", "signs": "agree"}, "mean_of_all_copies_eV": {"rev-vdW-DF2": 5.46, "r²SCAN+rVV10": 6.04, "optB88-vdW": 5.51, "RPBE": 8.01}, "in_rev-vdW-DF2": {"copies_by_their_bonds": {"C to 1 Ru (×4); C to 2 Ru": 2, "C to 1 Ru (×2); C to 3 Ru; H to 1 Ru": 2, "C to 1 Ru; C to 2 Ru; H to 1 Ru": 1, "C to 1 Ru (×2); C to 2 Ru; H to 1 Ru": 1, "C to 1 Ru; C to 2 Ru; H to 1 Ru (×2)": 1}, "bonds_to_the_slab_Å": {"C–Ru": "2.09 to 2.54", "H–Ru": "1.86 to 1.96"}, "to_the_nearest_other_copy_Å": "2.75 to 3.15", "mean_bader_charge_e": -0.43, "work_function_eV": 3.53, "largest_move_of_a_slab_atom_Å": 0.14, "structure_Å": "C 0.94 3.18 3.33; C 1.84 2.45 2.37; C 1.50 1.07 2.10; C 2.73 0.33 1.93; C 3.84 1.27 2.05; C 3.24 2.61 2.23; C 9.71 -0.27 4.75; C 10.34 0.42 3.58; C 11.71 0.51 3.35; C 11.95 1.37 2.24; C 10.66 1.90 1.81; C 9.67 1.22 2.60; C 3.95 7.65 4.61; C 3.17 7.16 3.42; C 2.66 5.89 3.24; C 1.64 5.90 2.25; C 1.50 7.29 1.79; C 2.60 8.01 2.42; C 9.36 4.12 4.35; C 10.20 4.81 3.33; C 11.58 4.86 3.33; C 12.05 5.82 2.35; C 10.86 6.45 1.79; C 9.71 5.73 2.33; C -1.59 8.70 4.45; C -0.83 9.47 3.41; C -1.35 10.37 2.40; C -0.22 11.09 1.82; C 0.98 10.47 2.37; C 0.54 9.56 3.38; C 5.08 3.22 5.28; C 5.75 3.49 3.97; C 5.74 4.73 3.27; C 6.41 4.56 2.04; C 6.86 3.17 1.96; C 6.44 2.55 3.20; C 8.96 8.95 3.30; C 7.80 8.83 2.36; C 7.06 7.63 2.25; C 5.66 7.91 2.00; C 5.55 9.36 1.89; C 6.87 9.93 2.11"}}], "denser_layers": "With 8 copies PET-MAD's relaxations left no such layer: two copies came within bonding distance (32 starts). DFT didn't try that count. So the last row is where the search ended, and a real layer may saturate before or after it.", "whether_the_methods_agree_on_further_copies": {"margin_eV": 0.05, "on_each_member's_sign": {"agree": 6, "disagree": 0}, "on_each_pair's_order": {"agree": 15, "disagree": 0}}, "run_times": ["a search for a fragment's layers with the learned potential PET-MAD (217 atoms): 6,153 s on 16 vCPUs (AMD EPYC).", "anneals by molecular dynamics, and relaxations with a learned potential, and not DFT, 6 runs (113 to 191 atoms): 42 to 93 s each on one shared H100.", "relaxations with a learned potential, and not DFT, 6 runs (113 to 191 atoms): 2 to 3 s each on one shared H100.", "rev-vdW-DF2 relaxation of a slab in our DFT code, 27 runs (100 to 191 atoms): 82 to 863 s each on 16 vCPUs (AMD EPYC).", "rev-vdW-DF2 single point on a slab in our DFT code, with a search for lower electronic states, 8 runs (100 to 191 atoms): 47 to 1,541 s each on 16 vCPUs (AMD EPYC).", "r²SCAN+rVV10 single point on a slab in our DFT code, with a search for lower electronic states, 7 runs (100 to 191 atoms): 266 to 662 s each on 16 vCPUs (AMD EPYC).", "optB88-vdW single point on a slab in our DFT code, with a search for lower electronic states, 7 runs (100 to 191 atoms): 78 to 187 s each on 16 vCPUs (AMD EPYC).", "RPBE single point on a slab in our DFT code, with a search for lower electronic states, 7 runs (100 to 191 atoms): 54 to 158 s each on 16 vCPUs (AMD EPYC)."]}